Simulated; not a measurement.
{"formula": "Sc3Ni2Ag3", "space_group": "P-62m", "property": "Bader charges", "method": {"name": "r²SCAN, with Bader's analysis of the density", "program": "our DFT code", "known_error": "In our tests on over 100 crystals, our DFT code's and VASP's mean charges of an element differed by 0.01 e in the median, and by about 0.3 e at most, in perchlorates, where our DFT code's match a calculation with all the electrons."}, "notes": ["A Bader charge is not an oxidation state: in a salt it's usually smaller, and in an alloy it also counts how the atoms share the space.", "Our own script averages the atoms' charges, and gives any maximum of the density on a bond between two like atoms of a non-metal or metalloid to those atoms.", "Electrons between the atoms, as in an electride, count as an atom's unless the density has a maximum there."], "values": {"mean_charges_e": {"Sc": 1.55, "Ni": -1.22, "Ag": -0.74}, "mean_basin_volumes_Å3": {"Sc": 11.1, "Ni": 18.8, "Ag": 22.6}}, "structure": {"cell": {"a": 7.045, "c": 3.223}, "sites": [["Sc", "3f", 0.4212, 0, 0], ["Ni", "2d", "1/3", "2/3", 0.5], ["Ag", "3g", 0.7683, 0, 0.5]], "relaxed_in": "r²SCAN", "starting_structure": "a calculated one from the Alexandria database"}, "ground_state": {"method": "r²SCAN", "program": "our DFT code", "energy_above_hull_meV_per_atom": 36, "magnetic_order": "none"}, "run_times": {"this_property": ["Our DFT code, r²SCAN single point with Bader charges (8 atoms, 735 k-points): 29 s on 4 vCPUs (AMD EPYC)."]}}